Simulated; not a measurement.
{"formula": "SrCrN3", "space_group": "P2_1/m", "property": "band gap", "method": {"name": "HSE06, without phonons or spin–orbit coupling", "program": "dft", "known_error": "In our tests HSE06 and r²SCAN disagreed on which magnets are half-metals, as on Co₂MnSi and Co₂FeSi, and we have no test of one spin's gap against measurement."}, "notes": ["HSE06 exaggerates a metal's splitting of the spins, and can make a half-metal of one that really has no such gap, or no moments.", "The calculation keeps the crystal's symmetry, so it could miss a gap that needs orbitals or charges to order, or atoms to pair.", "The remaining notes are on the crystal's structure and ground state.", "r²SCAN can give a metal moments that are too large, or that the real one lacks, and can choose the wrong order."], "caution": "The crystal's structure or ground state is in some doubt; see the notes after the results.", "values": {"band_gap_eV": 0.0, "gap_of_one_spin_eV": 1.58}, "structure": {"cell": {"a": 4.095, "b": 5.594, "c": 6.178, "beta": 104.11}, "sites": [["Sr", "2e", 0.383, 0.25, 0.7352], ["Cr", "2e", 0.0919, 0.25, 0.182], ["N", "2a", 0, 0, 0], ["N", "2e", 0.5102, 0.25, 0.3395], ["N", "2e", 0.8339, 0.25, 0.3939]], "relaxed_in": "r²SCAN", "starting_structure": "a calculated one from the Alexandria database"}, "ground_state": {"method": "r²SCAN", "program": "dft", "energy_above_hull_meV_per_atom": 116, "band_gap_eV": 0.0, "magnetic_order": "ferromagnetic"}, "notes_on_the_results": {"notes": ["The valence and conduction bands overlap, by at least 0.11 eV.", "It is a half-metal in HSE06: the minority spin has a gap of 1.58 eV, with the Fermi level about 0.4 eV above the gap's lower edge.", "In r²SCAN it isn't a half-metal.", "The remaining notes are on the crystal's structure and ground state.", "The ground state's bands, in r²SCAN, touch or overlap only slightly, and that functional can close a real gap."]}, "run_times": {"this_property": ["HSE06 single point with band energies, 2 runs (10 atoms, 126 k-points, bands at 13 k-points, spin-polarised): 39 to 43 s each on 16 vCPUs (AMD EPYC).", "PBEsol+U single point, 4 runs (10 atoms, 24 k-points, spin-polarised): 5 to 6 s each on 4 vCPUs (AMD EPYC), summing to 22 s.", "PBEsol+U search for the lowest filling of the orbitals (10 atoms, 24 k-points, spin-polarised, light settings): 9 s on 4 vCPUs (AMD EPYC).", "Together these used 24 vCPU-minutes."]}}